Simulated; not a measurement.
{"formula": "SrRhIrGe2", "space_group": "P4/nmm", "property": "orbital make-up of the electronic states", "method": {"name": "r²SCAN, with Löwdin's projections of the states", "program": "our DFT code", "known_error": "In our tests on 61 crystals, our DFT code and VASP agreed within 0.05 eV on a centre and 1 point on a share nine times in ten, but another choice of orbitals often changes a share by 10 to 60% of itself, and typically moves a centre by 0.1 eV, or by 0.3 for an early metal's d and 0.7 for a metal's p."}, "notes": ["Our DFT code projects the states on free atoms' orbitals, made orthogonal by Löwdin's method, and our own script averages over energy, so counts and shares are approximate.", "A shell's centre is the mean energy of the middle 80% of its filled states, over all its element's atoms, and its marks are the means around their 10% and 90% points. Its count includes its share of the bonds, so a formally empty shell has one too.", "Energies are from the Fermi level, and states are counted down to −12 eV, or −17 for Ge 4s and Ge 4p. A shell may have gaps between its marks, so its centre is a mean and needn't be a level. Weight in a distant band can pull a mark far out, and the centre too.", "Densities of states are of both spins, and are converged to about 5%, except beside narrow peaks and in dips. Those at the Fermi level are averaged over about 0.1 eV, so beside a steep edge they take in its tail.", "The rest of the states lies in shells that aren't named, such as most elements' outer s, or in no orbital, as between the atoms. Most metals' empty p shells aren't projected on, so their neighbours' counts and shares take in part of that weight.", "The empty d shell of Sr is projected on for the shares, and not for the counts.", "The d shell of Sr is wide enough to take in part of the neighbours' states, so its weight at the Fermi level can be too high.", "These states are calculated without spin–orbit coupling, which would split Ir 5d."], "structure": {"origin_choice": 2, "cell": {"a": 4.319, "c": 10.069}, "sites": [["Sr", "2c", 0.25, 0.25, 0.2506], ["Rh", "2a", 0.75, 0.25, 0], ["Ir", "2c", 0.25, 0.25, 0.6263], ["Ge", "2b", 0.75, 0.25, 0.5], ["Ge", "2c", 0.25, 0.25, 0.8759]], "relaxed_in": "r²SCAN", "starting_structure": "a calculated one from the Open Quantum Materials Database"}, "values": {"filled_shells": {"Rh 4d": {"electrons_per_atom": 8.5, "centre_eV": -2.79, "lower_mark_eV": -4.6, "upper_mark_eV": -1.5}, "Ir 5d": {"electrons_per_atom": 8.2, "centre_eV": -2.87, "lower_mark_eV": -5.1, "upper_mark_eV": -1.2}, "Ge 4s": {"electrons_per_atom": 1.5, "centre_eV": -9.22, "lower_mark_eV": -10.7, "upper_mark_eV": -4.1}, "Ge 4p": {"electrons_per_atom": 2.9, "centre_eV": -3.69, "lower_mark_eV": -6.0, "upper_mark_eV": -0.8}}, "states_at_the_fermi_level_per_eV_per_atom": 0.46, "mean_states_per_eV_per_atom_in_ranges_from_the_fermi_level": {"−1.5 to 0 eV": 0.44, "−0.3 to 0 eV": 0.45, "0 to 0.3 eV": 0.45, "0 to 1.5 eV": 0.49}, "shares_at_the_fermi_level_percent": {"Ge 4p": 34, "Ir 5d": 23, "Sr 4d": 16, "Rh 4d": 16, "Ge 4s": 4, "the rest": 7}, "states_at_the_fermi_level_per_eV_per_atom_of_its_element": {"Sr 4d": 0.37, "Rh 4d": 0.36, "Ir 5d": 0.53, "Ge 4s": 0.043, "Ge 4p": 0.4}}, "ground_state": {"method": "r²SCAN", "program": "our DFT code", "energy_above_hull_meV_per_atom": 68, "magnetic_order": "none"}, "notes_on_the_results": {"notes": ["Within 1.5 eV of the Fermi level the density of states, per eV and atom and averaged over about 0.1 eV, is highest (0.67) at the lower end of that range. Within 1.5 eV of the Fermi level it is lowest (0.35) at −1.20 eV.", "The remaining notes are on the crystal's structure and ground state.", "The crystal lies 68 meV per atom above another structure of this formula, one from OQMD in space group I-4m2."]}, "run_times": {"this_property": ["Our DFT code, r²SCAN single point with density of states, 2 runs (10 atoms, 256 k-points, 1,575-point k-mesh for the density of states): 21 to 27 s each on 16 vCPUs (Intel Xeon).", "Of these, the runs added for the analysis of the shells (methods run: r²SCAN) used 7.2 vCPU-minutes.", "Of these, the runs added for the analysis of the Fermi level (methods run: r²SCAN) used 5.6 vCPU-minutes.", "A calculation may also rest on runs that weren't added for it."]}}